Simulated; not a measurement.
{"material": "amorphous Co₅₉Ni₂₂Hf₁₉", "nominal_atomic_percent": {"Co": 59.0, "Hf": 19.0, "Ni": 22.0}, "how_its_cells_were_made": "The learned potential PET-OMat-S 1.0 cooled 4 melts of about 100 atoms (starting temperature 1800 to 2000 K) at 14 to 16 K/ps, with its pressure corrected to DFT's, to 45% of their starting temperature, and then to 300 K in a few ps. VASP, in r²SCAN at one k-point, with collinear spin from a ferromagnetic start, then relaxed each glass's atoms and volume at 0 K. So fast a quench leaves more disorder than a real glass has, and the composition may really crystallise or unmix.", "cell": "Number 3 of 4. One cell's values scatter about the glass's.", "atoms_in_the_cell": {"Co": 58, "Hf": 19, "Ni": 22}, "structure": {"method": "A learned potential's quench, relaxed in r²SCAN by VASP.", "cubic_cell_side_angstrom": 10.779, "positions_angstrom": {"Co": [[1.49, 1.65, 6.12], [3.31, 1.02, 1.85], [8.32, 6.51, 8.3], [4.29, 6.3, 10.4], [8.96, 8.16, 4.1], [2.18, 7.29, 10.03], [1.58, 1.13, 8.42], [1.58, 3.15, 9.72], [5.25, 0.87, 0.57], [0.46, 6.54, 0.85], [5.0, 8.97, 7.38], [4.38, 7.73, 3.63], [3.65, 9.63, 0.63], [9.88, 3.93, 8.92], [3.59, 3.14, 3.01], [3.63, 0.87, 9.67], [5.01, 9.53, 5.05], [6.36, 5.18, 0.18], [4.73, 8.54, 9.65], [8.17, 2.19, 8.7], [3.44, 7.18, 8.09], [6.67, 5.29, 6.8], [9.42, 8.59, 7.55], [7.51, 4.46, 8.96], [9.33, 10.0, 5.61], [2.89, 4.98, 8.82], [1.06, 3.64, 7.51], [9.64, 3.97, 3.28], [3.59, 5.4, 4.44], [6.31, 2.62, 10.04], [5.88, 5.87, 4.71], [5.17, 9.81, 2.44], [6.28, 9.62, 0.15], [1.56, 2.65, 1.31], [7.21, 8.64, 8.67], [0.19, 10.06, 9.25], [2.83, 9.4, 2.97], [10.56, 6.23, 4.36], [0.61, 5.67, 9.19], [9.94, 6.31, 6.72], [2.55, 9.53, 8.97], [8.96, 0.04, 7.91], [1.13, 0.29, 2.28], [2.13, 7.17, 4.14], [1.4, 2.27, 3.64], [5.37, 7.78, 1.26], [6.71, 7.57, 3.22], [5.78, 6.74, 8.38], [1.39, 9.04, 0.46], [5.2, 4.54, 8.92], [0.46, 10.37, 6.96], [10.77, 4.22, 0.54], [4.38, 7.2, 5.92], [8.08, 8.93, 1.72], [10.11, 1.92, 2.0], [2.69, 3.49, 5.22], [7.12, 7.34, 10.55], [10.18, 10.3, 0.88]], "Hf": [[3.4, 0.83, 4.5], [7.23, 7.71, 6.02], [8.74, 3.92, 6.46], [4.71, 5.41, 2.23], [1.42, 4.93, 2.91], [5.69, 3.29, 4.79], [2.53, 8.95, 6.02], [1.81, 5.86, 6.43], [7.22, 10.45, 4.15], [3.94, 3.26, 0.1], [8.87, 6.33, 2.1], [9.93, 1.58, 4.71], [0.33, 8.41, 2.73], [9.8, 8.03, 10.18], [7.71, 0.75, 1.32], [10.24, 1.63, 10.14], [8.29, 3.57, 0.85], [3.69, 2.63, 7.58], [6.06, 0.41, 8.69]], "Ni": [[8.42, 10.23, 10.05], [0.15, 8.19, 5.6], [7.09, 10.04, 6.66], [3.55, 0.15, 7.17], [5.9, 3.06, 1.74], [5.51, 0.99, 6.03], [7.86, 1.51, 6.2], [5.48, 1.28, 3.09], [2.77, 7.28, 1.66], [0.89, 10.4, 4.54], [6.26, 2.95, 7.41], [9.06, 5.66, 10.4], [0.28, 3.94, 5.25], [9.54, 10.43, 3.12], [4.36, 4.95, 6.71], [2.3, 5.13, 0.42], [7.8, 2.32, 3.43], [7.15, 4.69, 2.98], [0.93, 7.91, 7.99], [10.18, 1.92, 7.32], [1.68, 0.55, 0.01], [8.29, 5.75, 4.72]]}}, "density": {"method": "The volume that VASP's r²SCAN gave after the learned potential's quench.", "known_error": "Against 31 measured amorphous metals it was 3% high on average, and its root-mean-square error in a change was 9%.", "g_per_cm3": 10.7}}